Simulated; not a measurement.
{"formula": "Sc0.5Zr0.5Ni2Sn", "space_group": "Fm-3m", "property": "random alloy", "of": {"alloy": "Sc1-xZrxNi2Sn", "x": 0.5}, "method": {"name": "r²SCAN on a special quasirandom cell of 64 atoms, at 0 K and without the entropy of mixing", "program": "The DFT code, and icet 4.0 for the arrangement", "known_error": "We have no test on such alloys, and in our tests on eight alloys of two metals, the mixing energy missed the measured or fitted one by 17 meV per atom on average, and by 48 in Cu–Au."}, "notes": ["Neither end member was found to have moments, and the cell was calculated without spin.", "The distances are means over each shared site's 8 nearest atoms.", "r²SCAN puts grey tin, the reference for Sn, about 0.1 eV per atom too far below white tin, the metal (against the real difference in Mehl et al., arXiv:2010.07168). So a metal's formation energy can be about 0.1 eV too high for each Sn atom, as our fit to measured intermetallics also finds, with a wide scatter. That changes its energy above the hull only where elemental Sn is a competing phase."], "values": {"mixing_energy_meV_per_atom": 0.7, "interaction_parameter_eV_per_shared_site": 0.01, "formation_energy_eV_per_atom": -0.514, "density_g_per_cm3": 8.31, "volume_Å3_per_atom": 15.2, "volume_above_vegards_law_percent": 0.3, "mean_nearest_neighbour_distances_Å": {"Sc–Ni": 2.73, "Zr–Ni": 2.68}}, "structure": {"cell": {"a": 6.242}, "sites": [[{"Sc": 0.5, "Zr": 0.5}, "4a", 0, 0, 0], ["Ni", "8c", 0.25, 0.25, 0.25], ["Sn", "4b", 0.5, 0.5, 0.5]], "relaxed_in": "r²SCAN", "starting_structure": "one between the relaxed ScNi2Sn and Ni2ZrSn, both begun in the structure of ScNi2Sn, which is a measured one from the Crystallography Open Database"}, "ground_state": {"method": "r²SCAN", "program": "dft", "energy_above_hull_meV_per_atom": 46}, "notes_on_the_results": {"notes": ["Among measured and predicted phases the hull is of ScNi4Sn (F-43m), ZrNiSn (F-43m) and Sc3Ni4Sn3 (P3m1), and lies 45 meV per atom below the end members in this structure, from which the mixing energy is taken.", "The mixing energy takes the end members on the cell's own k-points, and would be 0.4 meV per atom with them on their usual meshes. In our tests on small cells of metals, the k-points left errors of up to 4 meV per atom in the mixing energy.", "The structure is the supercell's average, in ScNi2Sn's symmetry, and the atoms lie up to 0.11 Å from its sites. A learned potential took the relaxation's first steps, and DFT finished it.", "The formation energy is relative to hcp Sc (ferromagnetic in r²SCAN, unlike the real metal; the moments lower that metal by about 40 meV per Sc atom), ω-Zr (lower in r²SCAN than its usual form), ferromagnetic fcc Ni and grey Sn."]}, "run_times": {"this_property": ["r²SCAN single point, 10 runs: from 5 s (4 atoms, 5×5×5 k-mesh, spin-polarised) to 11 s (8 atoms, 256 k-points, spin-polarised, light settings) on 4 vCPUs (AMD EPYC), summing to 75 s.", "r²SCAN relaxation, 2 runs (4 atoms): 7 s (9×9×9 k-mesh, 5 steps) and 13 s (15×15×15 k-mesh, 4 steps) on 4 vCPUs (AMD EPYC).", "r²SCAN single point with band energies (4 atoms, 9×9×9 k-mesh, bands at 132 k-points): 6 s on 4 vCPUs (AMD EPYC).", "r²SCAN single point with density of states (4 atoms, 13×13×13 k-mesh): 6 s on 4 vCPUs (AMD EPYC).", "r²SCAN+SOC single point with density of states (4 atoms, 13×13×13 k-mesh): 11 s on 16 vCPUs (Intel Xeon).", "The learned potential PET-OMat, first guess at the structure, which DFT may not use (4 atoms): 7 s on 4 vCPUs (AMD EPYC).", "r²SCAN single point, 6 runs (4 atoms): from 4 s (5×5×5 k-mesh, spin-polarised) to 7 s (2,000 k-points) on 4 vCPUs (AMD EPYC), summing to 34 s.", "r²SCAN single point (64 atoms, 5×5×5 k-mesh): 6.2 min on 16 vCPUs (AMD EPYC).", "r²SCAN relaxation, 2 runs (4 atoms, 4 steps): 7 s (9×9×9 k-mesh) and 11 s (15×15×15 k-mesh) on 4 vCPUs (AMD EPYC).", "r²SCAN relaxation (64 atoms, 48 k-points, 4 steps): 4.4 min on 16 vCPUs (AMD EPYC).", "r²SCAN single point with band energies (4 atoms, 9×9×9 k-mesh, bands at 132 k-points): 8 s on 4 vCPUs (AMD EPYC).", "The learned potential PET-MAD, relaxations of the shaken end members, with the choice of their supercell (64 atoms): 28 s on 4 vCPUs (AMD EPYC).", "icet and the learned potential PET-MAD, search for a special quasirandom structure, and its relaxation to start DFT from (64 atoms): 21 s on 4 vCPUs (AMD EPYC).", "Together these used 3.1 vCPU-hours.", "Of these, the runs added for a random alloy's supercell (methods run: r²SCAN, a learned potential) used 3.1 vCPU-hours.", "A calculation may also rest on runs that weren't added for it.", "Its runs, timed or not, include those on its pure end members."]}}